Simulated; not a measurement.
{"formula": "MgZn3Se4", "space_group": "P-43m", "property": "a dopant's or impurity's charge states, levels and formation energy", "of": {"defect": "C on Se's site"}, "series": ["Guests on Se's site in MgZn3Se4 (P-43m)", "C on Se's site in different crystals"], "results": {"r²SCAN": {"method": {"name": "r²SCAN supercell at one k-point, searched from several starting structures in PBEsol, corrected for its size, and set against HSE06's band edges, with the energies of the states that are stable or nearly so from a larger supercell of 96 atoms", "program": "VASP 6.6.1 for the supercells and the alignment of the band edges, and our DFT code for the host's permittivities, gap in HSE06 and competing phases, with our own scripts for the search, the relaxations and the size correction", "known_error": "As it's run here, against 16 measured levels of s and p elements on a site (12 in Si or Ge), this method was 0.09 eV off on average, or 7% of the gap (34% at worst), where guessing mid-gap is 31% off. That passed our mark. It gave no value for 2 more. The tests of the method as it's run here weren't blind: the calculation, and our rules for which values count, were refined after results on those cases had been seen, though nothing was fitted to them. Formation energies were checked only for 8 interstitial 3d metals in Si, and were 0.43 eV (16%) from measured ones on average, and mostly too low.", "formation_energies": "They are VASP's, all shifted by under 0.01 eV, which is our DFT code's difference from it on single points at a charge of −1, each with its own elements. That is because VASP's PAW files here are lighter."}, "values": {"host_band_gap_in_HSE06_eV": 2.64, "stable_charges": [3, 1, 0, -1, -2], "further_charges_may_be_stable": true, "transition_levels": [{"charges": "+3/+1", "above_valence_band_eV": 0.14, "below_conduction_band_eV": 2.5}, {"charges": "+1/0", "above_valence_band_eV": 0.43, "below_conduction_band_eV": 2.21}, {"charges": "0/-1", "above_valence_band_eV": 0.69, "below_conduction_band_eV": 1.95}, {"charges": "-1/-2", "above_valence_band_eV": 1.95, "below_conduction_band_eV": 0.69}], "formation_energy_with_fermi_level_at_valence_band_top_eV": {"+4": 3.92, "+3": 3.82, "+2": 3.97, "+1": 4.09, "0": 4.52, "-1": 5.21, "-2": 7.16}, "formation_energy_with_fermi_level_in_mid_gap_eV": 3.89, "growth_for_these_energies": {"favours_the_defect": "most", "chemical_potentials_from_elements_at_0_K_eV": {"C": 0.0, "Se": -1.7}, "in_equilibrium_with": ["the phases into which the crystal would decompose, in its place", "elemental C", "elemental Zn", "solid ZnSe from the Materials Project"]}, "unpaired_electrons": {"+3": 1, "+1": 1, "0": 2, "-1": 1, "-2": 0}, "capture_of_a_carrier": {"charge_before": -2, "captures": "hole", "zero_phonon_line_eV": 1.95, "relaxation_energy_eV": 0.44, "mean_phonon_energy_meV": 39, "huang_rhys_factor": 11.2, "classical_barrier_to_nonradiative_capture_eV": 1.32, "emission_peak_if_radiative_eV": 1.51, "emission_width_at_300_K_eV": 0.38}}, "bader_charges": {"method": "Bader's partition of r²SCAN's density in our DFT code, on VASP's structures and spins, in units of e. They are usually much smaller than formal charges.", "by_the_cell's_charge": {"+3": {"guest": -0.68, "atom_that_it_replaces": -1.04, "nearest_neighbours": [{"element": "Zn", "count": 1, "mean_charge": 0.89, "in_the_perfect_crystal": 0.84}, {"element": "Se", "count": 2, "mean_charge": -0.5, "in_the_perfect_crystal": -1.04}]}, "+1": {"guest": -1.1, "atom_that_it_replaces": -1.04, "nearest_neighbours": [{"element": "Mg", "count": 1, "mean_charge": 1.64, "in_the_perfect_crystal": 1.64}, {"element": "Zn", "count": 2, "mean_charge": 0.87, "in_the_perfect_crystal": 0.84}, {"element": "Se", "count": 1, "mean_charge": -0.47, "in_the_perfect_crystal": -1.04}]}, "0": {"guest": -1.19, "atom_that_it_replaces": -1.04, "nearest_neighbours": [{"element": "Mg", "count": 1, "mean_charge": 1.65, "in_the_perfect_crystal": 1.64}, {"element": "Zn", "count": 3, "mean_charge": 0.85, "in_the_perfect_crystal": 0.84}]}, "−1": {"guest": -1.39, "atom_that_it_replaces": -1.04, "nearest_neighbours": [{"element": "Mg", "count": 1, "mean_charge": 1.65, "in_the_perfect_crystal": 1.64}, {"element": "Zn", "count": 3, "mean_charge": 0.82, "in_the_perfect_crystal": 0.84}]}, "−2": {"guest": -1.67, "atom_that_it_replaces": -1.04, "nearest_neighbours": [{"element": "Mg", "count": 1, "mean_charge": 1.63, "in_the_perfect_crystal": 1.64}, {"element": "Zn", "count": 3, "mean_charge": 0.78, "in_the_perfect_crystal": 0.84}]}}}, "second_code": {"method": "Our DFT code repeated the stable states in r²SCAN as single points on VASP's structures and spins, with its own PAW files and its own energies of the elements. It then searched each for a lower electronic state, with the spin free and the atoms held. The structures, the band edges, any change in a larger supercell and any hydrogen-like estimate are taken from the first calculation, so those aren't checked.", "levels_above_valence_band": {"(+3/+1)": {"VASP_eV": 0.14, "dft_eV": 0.15, "difference_as_percent_of_the_gap": 0.4}, "(+1/0)": {"VASP_eV": 0.43, "dft_eV": 0.44, "difference_as_percent_of_the_gap": 0.4}, "(0/−1)": {"VASP_eV": 0.69, "dft_eV": 0.68, "difference_as_percent_of_the_gap": -0.3}, "(−1/−2)": {"VASP_eV": 1.95, "dft_eV": 1.92, "difference_as_percent_of_the_gap": -1.1}}, "formation_energy_from_the_elements_in_mid_gap": {"VASP_eV": 5.59, "dft_eV": 5.59, "difference_as_percent": 0.1}, "search_by_charge": {"+3": "It found no state more than 0.05 eV lower.", "+1": "It found no state more than 0.05 eV lower.", "0": "It found no state more than 0.05 eV lower.", "−1": "It found no state more than 0.05 eV lower.", "−2": "It found no state more than 0.05 eV lower."}}, "g0w0": {"method": "Our DFT code ran G₀W₀ from r²SCAN, without spin–orbit coupling, on the host's own cell, with a k-mesh of 3×3×3, and on the defect's closed shells, with the supercell's 48 sites and one k-point. A closed shell's quasiparticle gives the level with the atoms held, and our own code corrects that for the cell's size, taking its charge as a point. VASP's energy of the relaxation that follows is added where an electron leaves, and subtracted where one arrives. A level that takes several electrons at once is the mean of its steps. These levels weren't converged in the cell's size or checked against measurements, and a d or f level can depend strongly on the functional from which G₀W₀ starts.", "host's_gap_eV": 3.07, "levels": {"(−1/−2)": {"r²SCAN's_level_as_percent_of_HSE06's_gap": 74, "G₀W₀'s_level_above_its_valence_band_eV": 2.14, "as_percent_of_its_gap": 70, "steps": [{"from_charge": -2, "to_charge": -1, "G₀W₀'s_level_with_the_atoms_held_eV": 1.69, "r²SCAN's_relaxation_energy_eV": 0.43, "change_in_a_larger_supercell_eV": 0.01}]}}}}, "HSE06": {"method": {"name": "HSE06 supercell at one k-point, with the atoms relaxed from where r²SCAN left them after a search in PBEsol, and corrected for its size, with r²SCAN's changes of energy in a larger supercell of 96 atoms", "program": "Our DFT code, after the semilocal runs in VASP 6.6.1, with our own scripts for the search, the relaxations and the size correction", "known_error": "As it's run here, against 18 measured levels of s and p elements on a site (13 in Si or Ge), this method was 0.08 eV off on average, or 9% of the gap (36% at worst), and mostly too high, where guessing mid-gap is 32% off. That passed our mark. The tests of the method as it's run here weren't blind: the calculation, and our rules for which values count, were refined after results on those cases had been seen, though nothing was fitted to them."}, "values": {"host_band_gap_eV": 2.64, "stable_charges": [3, 1, 0, -1, -2], "further_charges_may_be_stable": true, "transition_levels": [{"charges": "+3/+1", "above_valence_band_eV": 0.24, "below_conduction_band_eV": 2.4}, {"charges": "+1/0", "above_valence_band_eV": 0.66, "below_conduction_band_eV": 1.98}, {"charges": "0/-1", "above_valence_band_eV": 0.69, "below_conduction_band_eV": 1.95}, {"charges": "-1/-2", "above_valence_band_eV": 1.9, "below_conduction_band_eV": 0.74}], "capture_of_a_carrier": {"charge_before": -2, "captures": "hole", "zero_phonon_line_eV": 1.9, "relaxation_energy_eV": 0.48, "mean_phonon_energy_meV": 38, "huang_rhys_factor": 12.4, "classical_barrier_to_nonradiative_capture_eV": 1.06, "emission_peak_if_radiative_eV": 1.42, "emission_width_at_300_K_eV": 0.4}}}, "DD-RSH-CAM": {"method": {"name": "DD-RSH-CAM supercell at one k-point, with the atoms relaxed from where r²SCAN left them after a search in PBEsol, and corrected for its size, with r²SCAN's changes of energy in a larger supercell of 96 atoms", "program": "Our DFT code, after the semilocal runs in VASP 6.6.1, with our own scripts for the search, the relaxations and the size correction", "known_error": "As it's run here, against 16 measured levels of s and p elements on a site (13 in Si or Ge), this method was 0.10 eV off on average, or 10% of the gap (42% at worst), and mostly too high, where guessing mid-gap is 31% off. That passed our mark. It gave no value for 2 more. The tests of the method as it's run here weren't blind: the calculation, and our rules for which values count, were refined after results on those cases had been seen, though nothing was fitted to them."}, "values": {"host_band_gap_eV": 3.37, "stable_charges": [4, 3, 2, 1, 0, -1, -2], "further_charges_may_be_stable": true, "transition_levels": [{"charges": "+4/+3", "above_valence_band_eV": 0.14, "below_conduction_band_eV": 3.23}, {"charges": "+3/+2", "above_valence_band_eV": 0.58, "below_conduction_band_eV": 2.79}, {"charges": "+2/+1", "above_valence_band_eV": 0.62, "below_conduction_band_eV": 2.75}, {"charges": "+1/0", "above_valence_band_eV": 0.83, "below_conduction_band_eV": 2.54}, {"charges": "0/-1", "above_valence_band_eV": 1.22, "below_conduction_band_eV": 2.16}, {"charges": "-1/-2", "above_valence_band_eV": 2.39, "below_conduction_band_eV": 0.98}], "capture_of_a_carrier": {"charge_before": 0, "captures": "electron", "zero_phonon_line_eV": 2.16, "relaxation_energy_eV": 0.66, "mean_phonon_energy_meV": 32, "huang_rhys_factor": 20.6, "classical_barrier_to_nonradiative_capture_eV": 0.85, "emission_peak_if_radiative_eV": 1.5, "emission_width_at_300_K_eV": 0.46}}}}, "agreement": "The functionals r²SCAN, HSE06 and DD-RSH-CAM agree that this defect can turn positive (a donor level) or negative (an acceptor level), but not on its charges: in r²SCAN and HSE06 it is stable at a charge of +3, +1, 0, −1 and −2; in DD-RSH-CAM at +4, +3, +2, +1, 0, −1 and −2. A level counts here however deep it is, and needn't dope the crystal. Further charges may be stable in each. Of the levels that can be compared, (0/−1) differs most: r²SCAN, HSE06 and DD-RSH-CAM put it 26%, 26% and 36% of the way up their gaps, and differ by 10% of the gap. These results aren't independent: the hybrids start from r²SCAN's structures and spins, or from each other's, and try no other charge, and r²SCAN takes HSE06's band edges.", "formation_energy_from_the_elements_in_mid_gap": {"about": "The guest comes from its element at 0 K, and any atom that it replaces returns to its own, so no compound limits their chemical potentials. The Fermi level is in the middle of HSE06's gap, and each method has its own lowest charge there. The elements have r²SCAN's structures and magnetic orders in each method, but for weak moments and moves worth under 0.05 eV, and any change that r²SCAN found in a larger supercell is added in each. Unless it's noted otherwise, the r²SCAN and rev-vdW-DF2 values are VASP's, shifted by our DFT code's difference from it on single points in r²SCAN. The HSE06 value comes from the same code and supercells as its levels, with no dispersion forces. The rev-vdW-DF2 value comes from single points in VASP on r²SCAN's structures and spins, at each charge within 0.5 eV of the lowest in r²SCAN. HSE06's and rev-vdW-DF2's formation energies haven't been checked against measurements.", "r²SCAN": {"program": "VASP, shifted towards our DFT code", "charge": -1, "energy_eV": 5.59}, "HSE06": {"program": "our DFT code", "charge": -1, "energy_eV": 5.88, "by_charge_with_fermi_level_at_valence_band_top_eV": {"+3": 5.38, "+1": 5.85, "0": 6.51, "−1": 7.2, "−2": 9.1}}, "rev-vdW-DF2": {"program": "VASP, shifted towards our DFT code", "charge": -1, "energy_eV": 5.16}, "agreement": {"on_the_sign": "they agree", "spread_eV": 0.72, "spread_as_percent_of_the_mean_size": 13}}, "explaining_quantities": {"about": "These are for the first supercell, and the charges that came out stable, except those whose energy is only an estimate. Each functional relaxes from the last one's structure, and stops once it's predicted to gain under 8 meV more (16 in r²SCAN, after its first step), so distances may be a few hundredths of an Å off its own minimum, or still the last one's. One k-point can split bonds that should be equal, by as much as 6% for a soft centre in a narrow gap, and so a splitting of that size doesn't show a real distortion. A guest's move off its site may be false too. Orbitals are Kohn–Sham ones at the supercell's one k-point, which misses the band edges, and count from that functional's own valence-band top with no correction for the cell's charge, so they aren't transition levels. The nearest atoms needn't all be bonded.", "host_band_edges_on_r²SCAN's_structure_with_the_mean_potentials_aligned": {"r²SCAN": {"valence_band_top_eV": 0.0, "conduction_band_bottom_eV": 2.13}, "HSE06": {"valence_band_top_eV": -0.35, "conduction_band_bottom_eV": 2.29}}, "host_static_permittivity_in_r²SCAN_principal_values": [8.8, 8.8, 8.8], "r²SCAN": {"moments_and_shares": "within VASP's atomic spheres", "nearest_atoms_of_the_replaced_atom_Å": {"Zn": [2.46, 2.46, 2.47], "Mg": [2.54]}, "by_charge": {"+3": {"nearest_atoms_Å": {"Se": [1.95, 1.96], "Zn": [1.95], "Mg": [2.99]}, "guest_off_its_site_Å": 2.62, "largest_move_of_a_host_atom_Å": 1.25, "the_cell's_moment_μB": 1, "moment_on_the_guest_μB": 0.41, "highest_filled_orbital": {"eV": 0.41, "percent_on_the_guest": 38}, "lowest_empty_orbital": {"eV": 2.2, "percent_on_the_guest": 43}}, "+1": {"nearest_atoms_Å": {"Se": [1.97], "Zn": [2.02, 2.03], "Mg": [2.24]}, "guest_off_its_site_Å": 1.29, "largest_move_of_a_host_atom_Å": 1.19, "the_cell's_moment_μB": 1, "moment_on_the_guest_μB": 0.33, "highest_filled_orbital": {"eV": 0.2, "percent_on_the_guest": 23}, "lowest_empty_orbital": {"eV": 1.47, "percent_on_the_guest": 37}}, "0": {"nearest_atoms_Å": {"Zn": [2.01, 2.05, 2.1], "Mg": [2.3]}, "guest_off_its_site_Å": 0.13, "largest_move_of_a_host_atom_Å": 0.43, "the_cell's_moment_μB": 2, "moment_on_the_guest_μB": 0.63, "highest_filled_orbital": {"eV": -0.32, "percent_on_the_guest": 9}, "lowest_empty_orbital": {"eV": 0.25, "percent_on_the_guest": 27}}, "-1": {"no_atom_moved_in_this_functional": true, "nearest_atoms_Å": {"Zn": [1.99, 1.99, 1.99], "Mg": [2.2]}, "guest_off_its_site_Å": 0.11, "largest_move_of_a_host_atom_Å": 0.46, "the_cell's_moment_μB": 1, "moment_on_the_guest_μB": 0.35, "highest_filled_orbital": {"eV": 0.0, "percent_on_the_guest": 21}, "lowest_empty_orbital": {"eV": 1.35, "percent_on_the_guest": 39}}, "-2": {"no_atom_moved_in_this_functional": true, "nearest_atoms_Å": {"Zn": [1.94, 1.94, 1.95], "Mg": [2.08]}, "guest_off_its_site_Å": 0.08, "largest_move_of_a_host_atom_Å": 0.55, "the_cell's_moment_μB": 0, "highest_filled_orbital": {"eV": 0.91, "percent_on_the_guest": 39}, "lowest_empty_orbital": {"eV": 3.67, "percent_on_the_guest": 2}}}}, "HSE06": {"moments_and_shares": "Hirshfeld's and Voronoi's, in our DFT code", "nearest_atoms_of_the_replaced_atom_Å": {"Zn": [2.47, 2.47, 2.47], "Mg": [2.54]}, "by_charge": {"+3": {"nearest_atoms_Å": {"Se": [1.94, 1.95], "Zn": [1.96], "Mg": [3.03]}, "guest_off_its_site_Å": 2.6, "largest_move_of_a_host_atom_Å": 1.26, "the_cell's_moment_μB": 1, "moment_on_the_guest_μB": 0.6, "highest_filled_orbital": {"eV": 0.41, "percent_on_the_guest": 39}, "lowest_empty_orbital": {"eV": 2.73, "percent_on_the_guest": 46}}, "+1": {"nearest_atoms_Å": {"Se": [1.96], "Zn": [2.03, 2.03], "Mg": [2.24]}, "guest_off_its_site_Å": 1.28, "largest_move_of_a_host_atom_Å": 1.2, "the_cell's_moment_μB": 1, "moment_on_the_guest_μB": 0.51, "highest_filled_orbital": {"eV": 0.21, "percent_on_the_guest": 28}, "lowest_empty_orbital": {"eV": 2.03, "percent_on_the_guest": 40}}, "0": {"nearest_atoms_Å": {"Zn": [2.05, 2.11, 2.19], "Mg": [2.36]}, "guest_off_its_site_Å": 0.14, "largest_move_of_a_host_atom_Å": 0.39, "the_cell's_moment_μB": 2, "moment_on_the_guest_μB": 1.15, "highest_filled_orbital": {"eV": -0.33, "percent_on_the_guest": 14}, "lowest_empty_orbital": {"eV": 1.13, "percent_on_the_guest": 43}}, "-1": {"nearest_atoms_Å": {"Zn": [2.0, 2.0, 2.0], "Mg": [2.21]}, "guest_off_its_site_Å": 0.11, "largest_move_of_a_host_atom_Å": 0.46, "the_cell's_moment_μB": 1, "moment_on_the_guest_μB": 0.59, "highest_filled_orbital": {"eV": -0.01, "percent_on_the_guest": 28}, "lowest_empty_orbital": {"eV": 1.94, "percent_on_the_guest": 46}}, "-2": {"nearest_atoms_Å": {"Zn": [1.95, 1.95, 1.95], "Mg": [2.07]}, "guest_off_its_site_Å": 0.07, "largest_move_of_a_host_atom_Å": 0.55, "the_cell's_moment_μB": 0, "highest_filled_orbital": {"eV": 0.82, "percent_on_the_guest": 45}, "lowest_empty_orbital": {"eV": 4.25, "percent_on_the_guest": 2}}}}, "DD-RSH-CAM": {"moments_and_shares": "Hirshfeld's and Voronoi's, in our DFT code", "nearest_atoms_of_the_replaced_atom_Å": {"Zn": [2.47, 2.47, 2.47], "Mg": [2.53]}, "by_charge": {"+4": {"nearest_atoms_Å": {"Se": [1.82, 1.87], "Zn": [2.0, 3.02]}, "guest_off_its_site_Å": 2.69, "largest_move_of_a_host_atom_Å": 1.47, "the_cell's_moment_μB": 0, "highest_filled_orbital": {"eV": -0.46, "percent_on_the_guest": 1}, "lowest_empty_orbital": {"eV": 2.37, "percent_on_the_guest": 45}}, "+3": {"nearest_atoms_Å": {"Se": [1.93, 1.94], "Zn": [1.98, 3.06]}, "guest_off_its_site_Å": 2.56, "largest_move_of_a_host_atom_Å": 1.22, "the_cell's_moment_μB": 1, "moment_on_the_guest_μB": 0.62, "highest_filled_orbital": {"eV": 0.38, "percent_on_the_guest": 38}, "lowest_empty_orbital": {"eV": 3.45, "percent_on_the_guest": 44}}, "+2": {"nearest_atoms_Å": {"Se": [1.86], "Zn": [2.25, 2.25], "Mg": [2.37]}, "guest_off_its_site_Å": 1.35, "largest_move_of_a_host_atom_Å": 1.03, "the_cell's_moment_μB": 2, "moment_on_the_guest_μB": 1.02, "highest_filled_orbital": {"eV": -0.24, "percent_on_the_guest": 20}, "lowest_empty_orbital": {"eV": 2.28, "percent_on_the_guest": 37}}, "+1": {"nearest_atoms_Å": {"Se": [1.95], "Zn": [2.04, 2.05], "Mg": [2.23]}, "guest_off_its_site_Å": 1.27, "largest_move_of_a_host_atom_Å": 1.19, "the_cell's_moment_μB": 1, "moment_on_the_guest_μB": 0.54, "highest_filled_orbital": {"eV": 0.35, "percent_on_the_guest": 30}, "lowest_empty_orbital": {"eV": 2.72, "percent_on_the_guest": 39}}, "0": {"nearest_atoms_Å": {"Zn": [2.08, 2.15, 2.22], "Mg": [2.34]}, "guest_off_its_site_Å": 0.12, "largest_move_of_a_host_atom_Å": 0.38, "the_cell's_moment_μB": 2, "moment_on_the_guest_μB": 1.24, "highest_filled_orbital": {"eV": -0.27, "percent_on_the_guest": 22}, "lowest_empty_orbital": {"eV": 1.99, "percent_on_the_guest": 45}}, "-1": {"nearest_atoms_Å": {"Zn": [2.01, 2.01, 2.01], "Mg": [2.19]}, "guest_off_its_site_Å": 0.11, "largest_move_of_a_host_atom_Å": 0.45, "the_cell's_moment_μB": 1, "moment_on_the_guest_μB": 0.62, "highest_filled_orbital": {"eV": 0.11, "percent_on_the_guest": 34}, "lowest_empty_orbital": {"eV": 2.68, "percent_on_the_guest": 46}}, "-2": {"nearest_atoms_Å": {"Zn": [1.95, 1.96, 1.96], "Mg": [2.06]}, "guest_off_its_site_Å": 0.08, "largest_move_of_a_host_atom_Å": 0.54, "the_cell's_moment_μB": 0, "highest_filled_orbital": {"eV": 0.95, "percent_on_the_guest": 47}, "lowest_empty_orbital": {"eV": 4.98, "percent_on_the_guest": 1}}}}}, "structure": {"host": {"relaxed_in": "r²SCAN", "relaxed_by": "our DFT code", "cell": {"a": 5.738}, "sites": [["Mg", "1a", 0, 0, 0], ["Zn", "3c", 0, 0.5, 0.5], ["Se", "4e", 0.2562, 0.2562, 0.2562]], "starting_structure": "an ordered model of a disordered alloy, made by putting other elements into a structure from the Materials Project or the Crystallography Open Database and relaxing it with the learned potential PET-OMat"}, "defect_in_r²SCAN": {"supercell_vectors_Å": [[-5.738, -5.738, 5.738], [-5.738, 5.738, 5.738], [-5.738, 0.0, -11.475]], "the_16_nearest_atoms_from_the_guest_by_charge_Å": {"+3": [["Se", -1.05, -0.45, -1.58], ["Zn", -0.23, 0.54, 1.86], ["Se", 1.42, -1.35, 0.11], ["Mg", 2.74, 0.51, -1.08], ["Zn", -0.19, -2.83, -1.12], ["Se", 1.38, 2.07, -2.55], ["Mg", -3.44, 0.32, -1.14], ["Se", -1.6, -0.93, 3.19], ["Zn", -0.16, 0.7, -3.8], ["Zn", 0.11, 3.69, -1.38], ["Se", 1.1, 1.95, 3.25], ["Zn", -2.99, -2.27, 1.74], ["Zn", 2.64, -2.5, 2.04], ["Se", -1.68, -3.85, 0.41], ["Se", 4.07, 1.94, 0.48], ["Zn", 2.6, 3.3, 1.86]], "+1": [["Se", -0.13, -1.38, -1.39], ["Zn", 0.66, 1.79, -0.67], ["Zn", 0.71, -0.66, 1.78], ["Mg", -2.2, -0.31, -0.32], ["Se", 2.43, 0.91, -2.21], ["Se", 2.47, -2.19, 0.87], ["Zn", 0.87, -0.4, -3.51], ["Zn", 0.94, -3.5, -0.45], ["Mg", 3.76, -0.64, -0.68], ["Se", -0.53, -2.0, 3.49], ["Se", -0.64, 3.48, -2.04], ["Se", 2.07, 3.46, 0.69], ["Se", 2.09, 0.75, 3.45], ["Se", -3.58, -2.08, 0.82], ["Se", -3.58, 0.82, -2.08], ["Zn", -2.48, 2.57, 2.6]], "0": [["Zn", -1.35, 1.0, 1.11], ["Zn", 1.24, 0.97, -1.3], ["Zn", 1.23, -1.33, 1.06], ["Mg", -1.33, -1.34, -1.31], ["Se", -0.06, 2.6, 2.63], ["Se", 2.72, 2.63, -0.09], ["Se", 2.72, -0.1, 2.65], ["Se", -0.01, 2.58, -2.91], ["Se", -0.03, -2.93, 2.62], ["Se", -2.94, 2.63, -0.05], ["Se", -2.96, -0.1, 2.71], ["Se", 2.73, -2.98, -0.11], ["Se", 2.75, -0.1, -2.99], ["Se", -0.06, -2.94, -2.93], ["Se", -2.92, -0.11, -2.95], ["Se", -2.93, -2.97, -0.07]], "-1": [["Zn", 1.07, -1.3, 1.06], ["Zn", 1.06, 1.05, -1.31], ["Zn", -1.33, 1.04, 1.05], ["Mg", -1.3, -1.24, -1.27], ["Se", -0.11, 2.67, 2.65], ["Se", 2.67, -0.08, 2.66], ["Se", 2.67, 2.67, -0.11], ["Se", -0.05, -2.94, 2.69], ["Se", 2.69, -2.95, -0.06], ["Se", -0.06, 2.69, -2.96], ["Se", 2.68, -0.03, -2.98], ["Se", -2.97, 2.7, -0.04], ["Se", -2.98, -0.03, 2.7], ["Se", -0.1, -2.9, -2.92], ["Se", -2.94, -2.91, -0.08], ["Se", -2.95, -0.08, -2.94]], "-2": [["Zn", 1.14, 1.12, -1.1], ["Zn", -1.11, 1.14, 1.12], ["Zn", 1.11, -1.13, 1.13], ["Mg", -1.2, -1.2, -1.2], ["Se", 2.8, 0.02, 2.79], ["Se", 2.8, 2.81, 0.0], ["Se", 0.01, 2.82, 2.8], ["Se", 0.05, -2.84, 2.79], ["Se", 2.79, -2.84, 0.05], ["Se", -2.85, 0.08, 2.79], ["Se", 2.79, 0.08, -2.85], ["Se", -2.84, 2.8, 0.06], ["Se", 0.07, 2.8, -2.85], ["Se", -2.85, -2.85, 0.01], ["Se", 0.01, -2.85, -2.86], ["Se", -2.86, 0.02, -2.87]]}}}, "notes": {"on all the methods": ["Charges from +4 to −2 were calculated, in a supercell of 48 atoms whose images lie 9.9 Å apart. There, at one mean-value k-point, away from Γ, VASP relaxed 110 defect structures with PBEsol, and then, with r²SCAN, the best at each charge that the defect held. A relaxation stops, often at its first step in the second functional, once it is predicted to gain under 4 meV more in the first or 8 meV in the second (16 after its first step), and that gain is counted. One that runs out of steps may have up to 50 meV left. The size correction (after Kumagai and Oba) uses a static permittivity of 8.8. Of the structures in PBEsol, 60 began from random distortions, at charges of +4, +3, +2, +1, 0, −1 and −2, and 20 of these came to no usable end. Where PBEsol left other forms near the best there, the lowest few were relaxed in r²SCAN too. Last, 14 in PBEsol began from the best structure of a nearby charge. That stage found no clearly lower state that is counted. Since the first supercell's size can decide between close structures, three more of them, at charges of +4 and +3, were relaxed in r²SCAN in a larger one too. No clearly lower state came of that.", "Only the nearest neighbours are listed, so longer bonds may be left out.", "Every value leaves out spin–orbit coupling, which in r²SCAN narrows the host's gap by 0.12 eV (6%).", "The host was relaxed with its symmetry kept. On a coarser k-mesh that both codes took, VASP's gap with the supercell's PAW files differs from our DFT code's in HSE06 by −0.017 eV (−0.7%), and in DD-RSH-CAM by −0.040 eV (−1.2%).", "DD-RSH-CAM's share of exact exchange comes from the electronic permittivity in r²SCAN, and wasn't made self-consistent. Fitted to the screening in the random-phase approximation on r²SCAN's bands, its inverse range is 1.21 Å⁻¹.", "The search can still miss a lower structure. In 91 settled defects of a random sample, twelve further random starting structures at each charge that they held lowered the least energy at some Fermi level by over 0.1 eV in 11, in r²SCAN's first supercell. The median of those falls was 0.4 eV (17% of the gap), and the largest 1.9 eV. Counting unstable charges too, 27 of 424 states fell by over 0.1 eV. This record's values include no such further random structures.", "To scale any error here, 0.1 eV is 3.8% of this crystal's gap in HSE06. The tests and other runs of ours that the methods' notes cite mostly used earlier builds of the programs."], "on r²SCAN": ["Aligned by the mean electrostatic potential, HSE06's valence-band top lies 0.35 eV below r²SCAN's, and its conduction-band bottom 0.17 eV above r²SCAN's, whose gap is 2.13 eV with the supercell's settings. Unless it is said below, a deep level stays put while those edges move, so its depth changes by that edge's shift.", "With r²SCAN, VASP also relaxed the states that are stable or nearly so in a larger supercell, of 96 atoms whose images lie 14.1 Å apart, and corrected them likewise. That changed their energies by +0.16 eV at +4, +0.11 eV at +3, +0.10 eV at +2, −0.03 eV at +1, −0.07 eV at 0, −0.02 eV at −1, −0.02 eV at −1 with the hole trapped and −0.01 eV at −2. The results include those changes, while the structures and the relaxation that follows a capture are the first cell's. Any other charge takes the change of the nearest one that was repeated without a trapped carrier. Counting from the valence-band top, the first cell alone gave (+3/+2) at 0.16 eV; (+2/+1) at 0.25 eV; (+1/0) at 0.48 eV; (0/−1) at 0.63 eV; (−1/−2) at 1.94 eV.", "The level (+3/+1) takes more than one electron at once, but there the charge +2 lies 0.01 eV higher, so near that a negative U isn't shown.", "At a charge of −2, it has 3 Zn at 1.94 Å and 1 Mg at 2.08 Å, where Se had 3 Zn at 2.46 Å and 1 Mg at 2.55 Å. At a charge of −1, with one unpaired electron and 62% of the atoms' spin on one C, it has 3 Zn at 1.99 Å and 1 Mg at 2.20 Å, where Se had 3 Zn at 2.46 Å and 1 Mg at 2.55 Å. At a charge of 0, with two unpaired electrons and 52% of the atoms' spin on one C, it has 3 Zn at 2.01 to 2.10 Å and 1 Mg at 2.30 Å, where Se had 3 Zn at 2.46 Å and 1 Mg at 2.55 Å. At a charge of +1, with one unpaired electron and 61% of the atoms' spin on one C, it has 1 Se at 1.97 Å, 2 Zn at 2.02 Å and 1 Mg at 2.24 Å, where Se had 3 Zn at 2.46 Å and 1 Mg at 2.55 Å (of which 1 Zn is now 4.42 Å away), and lies 1.3 Å off the site, and one Se atom has moved 1.2 Å towards the defect's site. At a charge of +3, with one unpaired electron and 75% of the atoms' spin on one C, it has 1 Zn at 1.95 Å and 2 Se at 1.95 Å, where Se had 3 Zn at 2.46 Å and 1 Mg at 2.55 Å (of which 1 Mg is now 3.64 Å away and 2 Zn are now 3.94 to 4.66 Å away), and lies 2.6 Å off the site, and one Se atom has moved 1.3 Å towards the defect's site.", "At a charge of +4 it or the atoms near it can rearrange, but the best such structure that was found misses being stable by 0.10 eV where it comes nearest: it has 2 Se at 1.84 to 1.89 Å and 1 Zn at 1.95 Å, where Se had 3 Zn at 2.46 Å and 1 Mg at 2.55 Å (of which 1 Mg is now 3.69 Å away and 2 Zn are now 4.24 to 4.79 Å away), and lies 2.7 Å off the site, and one Se atom has moved 1.5 Å towards the defect's site.", "These energies put the crystal 14 meV per atom above its competing phases of other formulas, which is within the functional's error, so it is taken as level with them, which narrows the chemical potentials' range or fixes them.", "At a charge of −2 the defect can capture a hole from the valence-band top, which frees 1.95 eV. The atoms then move, by 2.2 amu^½ Å in mass-weighted distance, and give 0.44 eV to phonons, so the emission peaks at 1.51 eV. Of that relaxation, 0.12 eV is the correction for the cell's size, mostly for the ions' polarisation beyond it. The motion and its forces are only those within the cell. By the forces that set off that motion, the phonons' mean energy is 39 meV, and so the Huang–Rhys factor is 11. That makes the band 0.31 eV wide at half its height in the cold, and 0.38 eV at 300 K. The two states' parabolas cross 1.3 eV up, which is the classical barrier to capture without light. Any error in HSE06's gap passes into these energies. Stiff modes rule the phonons' mean energy, so the Huang–Rhys factor is a lower bound. In our tests of an earlier version of this method in GaN, emission peaks were 0.15 to 0.9 eV too low, or 4 to 26% of its gap.", "That near the valence-band top, and at so high a charge, (+3/+1) may not lie in the gap at all, given the error of the correction for the cell's size.", "The size correction reaches 2.1 eV in the first supercell, so the energy at a charge of +4 is less sure. The level (+3/+1) lies inside r²SCAN's own valence band, and would leave the gap if it moved with that edge to HSE06's. HSE06 often makes so wide a gap too narrow, by a few tenths of an eV or, in the widest, by over 2 eV, so levels may lie further from one edge or both than is given, and one just inside the true gap may be missed. The edges' error also passes into the formation energies of charged states, and of those with a shallow or localised carrier.", "The chemical potentials rest on energies at 0 K in r²SCAN, by our DFT code, of the elements, the host and any competing phases, each relaxed within its symmetry and searched for lower magnetic states in small cells. Those phases were picked from lists of known and predicted crystals by earlier calculations and learned potentials' estimates, so one may have been missed. Unmeasured cells that seem to be only the host with a little of the guest weren't counted.", "At a charge of +3 it has moved so far that it is really an interstitial beside a vacancy."], "on HSE06": ["Our DFT code then relaxed the perfect cell and nine of the defect's structures in HSE06, on the same lattice. The perfect cell's atoms moved by up to 0.01 Å, which gained 0.00 eV, and the defect's structures were given the same moves beforehand. The valence-band top and the gap of 2.64 eV are HSE06's by our DFT code for the crystal's own cell, whose atoms were relaxed likewise, but on a k-mesh and with its symmetry kept. That hardly changed the gap.", "At each structure's end our DFT code searched for a lower electronic state, with the net spin free. The atoms were held in that search, so it can miss a state that is lower only once they have moved. For the states that count it found none more than 0.03 eV lower.", "With r²SCAN, VASP also relaxed the states that are stable or nearly so in a larger supercell, of 96 atoms whose images lie 14.1 Å apart, and corrected them likewise. That changed their energies by +0.16 eV at +4, +0.11 eV at +3, +0.10 eV at +2, −0.03 eV at +1, −0.07 eV at 0, −0.02 eV at −1 and −0.01 eV at −2. HSE06 wasn't run in that cell, and its energies at those charges are given the same changes. Any other charge takes the change of the nearest one that was repeated without a trapped carrier. Where its own hole is spread and not trapped, that state takes the change of the one without it.", "As the Fermi level rises through the gap, the defect's charge goes from +3 to +1, then 0, then −1, then −2. (+3/+1) lies 0.24 eV above the valence-band top and 2.40 eV below the conduction-band bottom. It takes more than one electron at once, but there the charge +2 lies 0.09 eV higher, so near that a negative U isn't shown. (+1/0) lies 0.66 eV above the valence-band top and 1.98 eV below the conduction-band bottom. (0/−1) lies 0.69 eV above the valence-band top and 1.95 eV below the conduction-band bottom. (−1/−2) lies 1.90 eV above the valence-band top and 0.74 eV below the conduction-band bottom.", "Counting from the valence-band top, the study from r²SCAN's energies, in the same gap, has (+3/+1) at 0.14 eV; (+1/0) at 0.43 eV; (0/−1) at 0.69 eV; (−1/−2) at 1.95 eV.", "At a charge of −2, it has 3 Zn at 1.95 Å and 1 Mg at 2.07 Å, where Se had 3 Zn at 2.47 Å and 1 Mg at 2.54 Å. At a charge of −1, with one unpaired electron and 58% of the atoms' spin on one C, it has 3 Zn at 2.00 Å and 1 Mg at 2.21 Å, where Se had 3 Zn at 2.47 Å and 1 Mg at 2.54 Å. At a charge of 0, with two unpaired electrons and 58% of the atoms' spin on one C, it has 3 Zn at 2.05 to 2.19 Å and 1 Mg at 2.36 Å, where Se had 3 Zn at 2.47 Å and 1 Mg at 2.54 Å. At a charge of +1, with one unpaired electron and 51% of the atoms' spin on one C, it has 1 Se at 1.96 Å, 2 Zn at 2.03 Å and 1 Mg at 2.24 Å, where Se had 3 Zn at 2.47 Å and 1 Mg at 2.54 Å (of which 1 Zn is now 4.39 Å away), and lies 1.3 Å off the site, and one Se atom has moved 1.2 Å towards the defect's site. At a charge of +3, with one unpaired electron and 60% of the atoms' spin on one C, it has 2 Se at 1.94 Å and 1 Zn at 1.96 Å, where Se had 3 Zn at 2.47 Å and 1 Mg at 2.54 Å (of which 1 Mg is now 3.62 Å away and 2 Zn are now 3.92 to 4.69 Å away), and lies 2.6 Å off the site, and one Se atom has moved 1.3 Å towards the defect's site.", "At a charge of +4 it can rearrange, but the best such structure that was found misses being stable by 0.04 eV where it comes nearest: it has 2 Se at 1.82 to 1.88 Å and 1 Zn at 1.97 Å, where Se had 3 Zn at 2.47 Å and 1 Mg at 2.54 Å (of which 1 Mg is now 3.69 Å away and 2 Zn are now 4.23 to 4.79 Å away), and lies 2.7 Å off the site, and one Se atom has moved 1.5 Å towards the defect's site.", "The defect's own relaxation in HSE06 gained 0.02 eV at +4, 0.02 eV at +3, 0.04 eV at +2, 0.01 eV at +1, 0.07 eV at 0, 0.01 eV at −1 and 0.00 eV at −2.", "At a charge of −2 the defect can capture a hole from the valence-band top, which frees 1.90 eV. The atoms then move, by 2.4 amu^½ Å in mass-weighted distance, and give 0.48 eV to phonons, so the emission peaks at 1.42 eV. Of that relaxation, 0.11 eV is the correction for the cell's size, mostly for the ions' polarisation beyond it. The motion and its forces are only those within the cell. By the forces that set off that motion, the phonons' mean energy is 38 meV, and so the Huang–Rhys factor is 12. That makes the band 0.32 eV wide at half its height in the cold, and 0.40 eV at 300 K. The two states' parabolas cross 1.1 eV up, which is the classical barrier to capture without light. Any error in HSE06's gap passes into these energies. Stiff modes rule the phonons' mean energy, so the Huang–Rhys factor is a lower bound. This hybrid's light, as it's calculated here, wasn't checked against measurement.", "That near the valence-band top, and at so high a charge, (+3/+1) may not lie in the gap at all, given the error of the correction for the cell's size.", "The charge 0 is stable by only 0.01 eV, which is within this method's error, so it may not be stable at all. HSE06 often makes so wide a gap too narrow, by a few tenths of an eV or, in the widest, by over 2 eV, so levels may lie further from one edge or both than is given, and one just inside the true gap may be missed.", "At a charge of +3 it has moved so far that it is really an interstitial beside a vacancy."], "on DD-RSH-CAM": ["Our DFT code then relaxed the perfect cell and nine of the defect's structures in DD-RSH-CAM, on the same lattice. The perfect cell's atoms moved by up to 0.02 Å, which gained 0.03 eV, and the defect's structures were given the same moves beforehand. The valence-band top and the gap of 3.37 eV are DD-RSH-CAM's by our DFT code for the crystal's own cell, whose atoms were relaxed likewise, but on a k-mesh and with its symmetry kept. That widened the gap by 0.01 eV. DD-RSH-CAM's share of exact exchange falls from 100% at short range to 17% at long range, which is the inverse of the crystal's electronic permittivity, and is half way between at 0.4 Å.", "At each structure's end our DFT code searched for a lower electronic state, with the net spin free. The atoms were held in that search, so it can miss a state that is lower only once they have moved. For the states that count it found none more than 0.03 eV lower.", "With r²SCAN, VASP also relaxed the states that are stable or nearly so in a larger supercell, of 96 atoms whose images lie 14.1 Å apart, and corrected them likewise. That changed their energies by +0.16 eV at +4, +0.11 eV at +3, +0.10 eV at +2, −0.03 eV at +1, −0.07 eV at 0, −0.02 eV at −1 and −0.01 eV at −2. DD-RSH-CAM wasn't run in that cell, and its energies at those charges are given the same changes. Any other charge takes the change of the nearest one that was repeated without a trapped carrier. Where its own hole is spread and not trapped, that state takes the change of the one without it.", "As the Fermi level rises through the gap, the defect's charge goes from +4 to +3, then +2, then +1, then 0, then −1, then −2. (+4/+3) lies 0.14 eV above the valence-band top and 3.23 eV below the conduction-band bottom. (+3/+2) lies 0.58 eV above the valence-band top and 2.79 eV below the conduction-band bottom. (+2/+1) lies 0.62 eV above the valence-band top and 2.75 eV below the conduction-band bottom. (+1/0) lies 0.83 eV above the valence-band top and 2.54 eV below the conduction-band bottom. (0/−1) lies 1.22 eV above the valence-band top and 2.16 eV below the conduction-band bottom. (−1/−2) lies 2.39 eV above the valence-band top and 0.98 eV below the conduction-band bottom.", "Counting from the valence-band top, the study from r²SCAN's energies, in HSE06's gap of 2.6 eV, has (+3/+1) at 0.14 eV; (+1/0) at 0.43 eV; (0/−1) at 0.69 eV; (−1/−2) at 1.95 eV. That puts (+3/+1) 2.50 eV, (+1/0) 2.21 eV, (0/−1) 1.95 eV and (−1/−2) 0.69 eV below HSE06's conduction-band bottom.", "At a charge of −2, it has 3 Zn at 1.96 Å and 1 Mg at 2.06 Å, where Se had 3 Zn at 2.47 Å and 1 Mg at 2.53 Å. At a charge of −1, with one unpaired electron and 60% of the atoms' spin on one C, it has 3 Zn at 2.01 Å and 1 Mg at 2.19 Å, where Se had 3 Zn at 2.47 Å and 1 Mg at 2.53 Å. At a charge of 0, with two unpaired electrons and 62% of the atoms' spin on one C, it has 3 Zn at 2.08 to 2.22 Å and 1 Mg at 2.34 Å, where Se had 3 Zn at 2.47 Å and 1 Mg at 2.53 Å. At a charge of +1, with one unpaired electron and 54% of the atoms' spin on one C, it has 1 Se at 1.95 Å, 2 Zn at 2.05 Å and 1 Mg at 2.23 Å, where Se had 3 Zn at 2.47 Å and 1 Mg at 2.53 Å (of which 1 Zn is now 4.38 Å away), and lies 1.3 Å off the site, and one Se atom has moved 1.2 Å towards the defect's site. At a charge of +2, with two unpaired electrons and 51% of the atoms' spin on one C, it has 1 Se at 1.86 Å, 2 Zn at 2.25 Å and 1 Mg at 2.37 Å, where Se had 3 Zn at 2.47 Å and 1 Mg at 2.53 Å (of which 1 Zn is now 4.42 Å away), and lies 1.3 Å off the site, and one Se atom has moved 1.0 Å towards the defect's site.", "The defect's own relaxation in DD-RSH-CAM gained 0.05 eV at +4, 0.05 eV at +3, 0.10 eV at +2, 0.02 eV at +1, 0.13 eV at 0, 0.02 eV at −1 and 0.01 eV at −2.", "At a charge of 0 the defect can capture an electron from the conduction-band bottom, which frees 2.16 eV. The atoms then move, by 3.9 amu^½ Å in mass-weighted distance, and give 0.66 eV to phonons, so the emission peaks at 1.50 eV. Of that relaxation, 0.12 eV is the correction for the cell's size, mostly for the ions' polarisation beyond it. The motion and its forces are only those within the cell. By the forces that set off that motion, the phonons' mean energy is 32 meV, and so the Huang–Rhys factor is 21. That makes the band 0.34 eV wide at half its height in the cold, and 0.46 eV at 300 K. The two states' parabolas cross 0.85 eV up, which is the classical barrier to capture without light. Any error in DD-RSH-CAM's gap passes into these energies. Stiff modes rule the phonons' mean energy, so the Huang–Rhys factor is a lower bound. This hybrid's light, as it's calculated here, wasn't checked against measurement.", "That near the valence-band top, and at so high a charge, (+4/+3) may not lie in the gap at all, given the error of the correction for the cell's size.", "The charges +2 and +1 are stable by 0.10 eV at most, which is within this method's error, so they may not all be stable.", "The search can miss holes that are trapped on separate anions, and the hybrid was given a further start for them only where its notes say so, on one choice of atoms. So a state with several holes may lie lower than any here, by some tenths of an eV or more, which would move or add levels on the valence band's side.", "No charge more positive than +4 was calculated, though it may reach one, so a level may be missing, and the formation energy too high."]}, "run_times": ["HSE06 single point, with a search for lower states, in our DFT code, 2 runs (48 atoms): 394 to 548 s each on 8 vCPUs (Intel Xeon).", "HSE06 relaxation, with a search for lower states, in our DFT code, 10 runs (48 atoms): 328 to 1,621 s each on 8 vCPUs (AMD EPYC, Intel Xeon).", "HSE06 band edges of the host in our DFT code, 2 runs (8 atoms): 11 s each on 16 vCPUs (AMD EPYC).", "HSE06 relaxation of the host's own cell in our DFT code (8 atoms): 14 s on 8 vCPUs (AMD EPYC).", "DD-RSH-CAM single point, with a search for lower states, in our DFT code, 2 runs (48 atoms): 411 to 1,445 s each on 8 vCPUs (AMD EPYC, Intel Xeon).", "DD-RSH-CAM relaxation, with a search for lower states, in our DFT code, 10 runs (48 atoms): 260 to 1,613 s each on 8 vCPUs (AMD EPYC, Intel Xeon).", "DD-RSH-CAM band edges of the host in our DFT code, 2 runs (8 atoms): 29 to 48 s each on 16 vCPUs (Intel Xeon).", "DD-RSH-CAM relaxation of the host's own cell in our DFT code (8 atoms): 32 s on 8 vCPUs (Intel Xeon).", "HSE06 single point of a reference in our DFT code, 2 runs (3 to 4 atoms): 16 to 19 s each on 8 vCPUs (AMD EPYC).", "r²SCAN single point, with a search for lower states, in our DFT code, 6 runs (48 atoms): 43 to 245 s each on 8 vCPUs (AMD EPYC, Intel Xeon).", "r²SCAN single point of a reference in our DFT code, 2 runs (3 to 4 atoms): 3 to 5 s each on 8 vCPUs (AMD EPYC).", "G₀W₀ of the host in our DFT code (8 atoms): 21 s on 16 vCPUs (Intel Xeon).", "G₀W₀ of a doped supercell in our DFT code (48 atoms): 121 s on 16 vCPUs (AMD EPYC)."]}